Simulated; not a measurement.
{"formula": "MgHgO2", "space_group": "R-3m", "property": "Bader charges", "method": {"name": "r²SCAN, with Bader's analysis of the density", "program": "our DFT code", "known_error": "In our tests on over 100 crystals, our DFT code's and VASP's mean charges of an element differed by 0.01 e in the median, and by about 0.3 e at most, in perchlorates, where our DFT code's match a calculation with all the electrons."}, "notes": ["A Bader charge is not an oxidation state: in a salt it's usually smaller, and in an alloy it also counts how the atoms share the space.", "Our own script averages the atoms' charges, and gives any maximum of the density on a bond between two like atoms of a non-metal or metalloid to those atoms.", "The values leave out spin–orbit coupling.", "The remaining notes are on the crystal's structure and ground state.", "The gap in r²SCAN is typically 20 to 30% too narrow, by our tests.", "With spin–orbit coupling a gap in r²SCAN is usually too narrow, so it needn't be nearer the real one than the gap without."], "structure": {"cell": {"a": 3.199, "c": 18.041}, "sites": [["Mg", "3a", 0, 0, 0], ["Hg", "3b", 0, 0, 0.5], ["O", "6c", 0, 0, 0.3905]], "relaxed_in": "r²SCAN", "starting_structure": "a calculated one, made by putting other elements into a structure from the Materials Project or the Crystallography Open Database and relaxing it with the learned potential PET-OMat"}, "values": {"mean_charges_e": {"Mg": 1.76, "Hg": 0.8, "O": -1.28}, "mean_basin_volumes_Å3": {"Mg": 4.8, "Hg": 20.1, "O": 14.2}}, "ground_state": {"method": "r²SCAN", "program": "our DFT code", "energy_above_hull_meV_per_atom": 0, "magnetic_order": "none"}, "run_times": {"this_property": ["Our DFT code, r²SCAN single point with Bader charges (4 atoms, 722 k-points): 5 s on 4 vCPUs (AMD EPYC)."]}}